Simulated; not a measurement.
{"formula": "BaInGa", "space_group": "P4/nmm", "property": "optical response and colour of a metal", "method": {"name": "r²SCAN", "program": "dft", "known_error": "In our tests on 21 metals, its reflectance near 633 nm missed the measured one by 4 percentage points in the median, but by 19 to 28 in copper, TiN and AuAl₂, and in an earlier test by 38 in VN."}, "notes": ["The spectrum is that of independent particles, without local fields or spin–orbit coupling. The free electrons' damping isn't calculated, but taken as 0.1 eV. The transitions between bands are smeared by 0.1 eV, and their lifetimes, which would smooth peaks and dips, are left out.", "A reflectance is a flat surface's at normal incidence, and the colour is that of its mirror reflection in daylight. They and ε are means over polarisations. The film is free-standing and has that mean ε, and the sunlight is AM1.5G. The sphere is far smaller than the wavelength, and a value for a range is a mean over photon energy. The dip is the lowest clear local minimum from 390 to 750 nm, and its place is only rough.", "The lowest plasmon is taken as the first energy at which ε₁ rises through zero with an ε₂ under 2, or under 5 if that zero is sharp. The strongest peak of energy loss can lie far higher. Over 8 eV ε₁ often grazes zero, so the plasmon can be many eV wide, and another zero could have counted. Its energy hasn't been tested against measurement."], "caution": "The crystal's structure or ground state is in some doubt; see the notes after the results.", "values": {"unscreened_plasma_energy_of_free_electrons_eV": 2.75, "least_unscreened_plasma_energy_over_polarisations_eV": 0.96, "polarisation_of_plasmon_and_onset": "across c", "lowest_plasmon_eV": 10.37, "interband_onset_eV": null, "reflectance_percent": {"450 nm": 58, "550 nm": 65, "633 nm": 63, "650 nm": 63}, "permittivity_at_633_nm": {"ε1": -3.1, "ε2": 33}, "dip_in_reflectance": {"wavelength_nm": 410, "reflectance_percent": 57}, "interband_ε2": {"0.5 eV": 13, "0.75 eV": 18, "1 eV": 14, "1.25 eV": 15, "1.5 eV": 32, "2 eV": 32, "3 eV": 15, "5 eV": 4.1}, "plasmonic_quality_−ε1/ε2_at_633_nm": 0.1, "colour_CIELAB": {"L*": 84, "a*": -1, "b*": 5, "C*": 5}, "sunlight_absorbed_by_an_opaque_piece_percent": 42, "daylight_through_a_10_nm_film_percent": 17, "width_of_hyperbolic_range_eV": 0.17, "absorption_of_a_small_sphere_in_water_um2_per_um3": {"400 to 700 nm": 13, "700 to 1350 nm": 2.8}, "mean_interband_ε2_from_800_to_2500_nm": 17}, "structure": {"origin_choice": 2, "cell": {"a": 4.749, "c": 8.186}, "sites": [["Ba", "2c", 0.25, 0.25, 0.3234], ["In", "2a", 0.75, 0.25, 0], ["Ga", "2c", 0.25, 0.25, 0.7868]], "relaxed_in": "r²SCAN", "starting_structure": "a calculated one from the Alexandria database"}, "ground_state": {"method": "r²SCAN", "program": "dft", "energy_above_hull_meV_per_atom": 76, "magnetic_order": "none"}, "notes_on_the_results": {"notes": ["The free electrons' plasma energy is 2.75 eV (3.3 across c and 1.0 along c). The plasmon is given for light polarised across c, where the crystal conducts best. That polarisation's ε₁ first rises through zero at 0.67 eV, but with an ε₂ of 25 that is too damped to count as a plasmon. The lowest zero that is sharp, or has little loss, is the plasmon at 10.37 eV.", "Up to 8 eV, the mean ε₂ of the transitions between bands has a local peak of 47 at 1.7 eV. For light polarised across c, the ε₂ of the transitions between bands is already over 1 at 0.3 eV, the lowest energy that is looked at, so no onset is given. A clear window, in which it stays under 1 just above the plasmon, is looked for only where the plasmon lies under 5 eV.", "At 633 nm, by axis, ε is −8.0 + 34i across c and 6.7 + 30i along c. Depending on the polarisation, it reflects 66% across c and 57% along c, a contrast of 9 points.", "The absorption of a small sphere of it in water has no strong, clear peak between 0.5 and 5 eV, but rises to 129 μm² per μm³ by 5 eV. The sphere's plasmon needs ε₁ near −3.5 and a small ε₂.", "From 0.3 eV, the lowest energy that is looked at, to 0.47 eV the crystal is hyperbolic: ε₁ is negative for one polarisation and positive for another, and in both larger in size than ε₂. The loss matters least at 0.33 eV, where ε is −96 + 56i across c and 20 + 4.4i along c. Its upper end is set by the negative ε₁, and just beyond it ε is −27 + 27i across c.", "The remaining notes are on the crystal's structure and ground state.", "Another structure of this formula, one from the Materials Project in space group C2/m, lies 42 meV per atom below the crystal."]}, "run_times": {"this_property": ["r²SCAN single point with independent-particle optics (6 atoms, 384 k-points, 192-point k-mesh for the optics, 98 bands, k·p interpolation between the k-points): 57 s on 4 vCPUs (Intel Xeon)."]}}